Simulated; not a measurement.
{"formula": "La6CuIn5", "space_group": "Cmmm", "property": "electric field gradients and quadrupole couplings", "method": {"name": "r²SCAN", "program": "dft", "known_error": "In our tests on 74 crystals, 83 quadrupole couplings of various elements lay typically 10% from the measured ones, and within 25% four times in five, though small ones can be far off."}, "notes": ["The gradients are for atoms at rest. Vzz is the tensor's principal value of largest size. A coupling is the size of eQVzz/h, for the isotope's tabulated quadrupole moment Q (Stone, IAEA, INDC(NDS)-0833, 2021). A site's number counts its element's sites in the structure's order.", "Spin–orbit coupling is left out, which can move the gradients at and beside In. In our tests it moved some heavy elements' by next to nothing, and Bi's in Bi₂Se₃ by over half."], "caution": "Some of these results are doubtful; see the notes after them.", "structure": {"cell": {"a": 5.537, "b": 16.631, "c": 7.859}, "sites": [["La", "4k", 0, 0, 0.238], ["La", "8n", 0, 0.3396, 0.2427], ["Cu", "2b", 0.5, 0, 0], ["In", "2c", 0.5, 0, 0.5], ["In", "4i", 0, 0.1678, 0], ["In", "4j", 0, 0.1695, 0.5]], "relaxed_in": "r²SCAN", "starting_structure": "a calculated one from the Alexandria database"}, "values": {"sites": {"La1": {"Vzz_1e21_V_per_m2": 1.37, "asymmetry": 0.72, "isotope": "139La", "quadrupole_coupling_size_MHz": 6.84, "highest_NQR_line_MHz": 1.39}, "La2": {"Vzz_1e21_V_per_m2": -1.19, "asymmetry": 0.67, "isotope": "139La", "quadrupole_coupling_size_MHz": 5.94, "highest_NQR_line_MHz": 1.21}, "Cu": {"Vzz_1e21_V_per_m2": 0.28, "asymmetry": 0.29, "Vzz_axis": "along c", "isotope": "63Cu", "quadrupole_coupling_size_MHz": 1.47, "highest_NQR_line_MHz": 0.745}, "In1": {"Vzz_1e21_V_per_m2": -6.6, "asymmetry": 0.54, "isotope": "115In", "quadrupole_coupling_size_MHz": 123, "highest_NQR_line_MHz": 20.0}, "In2": {"Vzz_1e21_V_per_m2": 3.58, "asymmetry": 0.57, "isotope": "115In", "quadrupole_coupling_size_MHz": 66.8, "highest_NQR_line_MHz": 10.8}, "In3": {"Vzz_1e21_V_per_m2": -1.41, "asymmetry": 0.8, "isotope": "115In", "quadrupole_coupling_size_MHz": 26.3, "highest_NQR_line_MHz": 4.14}}}, "ground_state": {"method": "r²SCAN", "program": "dft", "energy_above_hull_meV_per_atom": 58, "magnetic_order": "none"}, "notes_on_the_results": {"notes": ["At Cu, a coarser mesh of k-points changes the gradient by 6%.", "By Löwdin's projections, Cu's d orbitals hold 9.75 electrons, and dxy + dx²−y² − (dxz + dyz)/2 − dz² is 0.00, with z along the axis of Vzz. These counts move charge from anions to cations, so they compare only between sites with like neighbours, and to about 0.03 electron. A positive imbalance makes Vzz more positive, but uneven p orbitals, which aren't counted, often outweigh it.", "At La1, La2, In1, In2 and In3, a coarser mesh of k-points may change the gradient by up to a quarter, or by 0.04 × 10²¹ V/m² where it is small."]}, "run_times": {"this_property": ["r²SCAN single point with electric field gradients, 2 runs (12 atoms): 17 s (300 k-points) and 26 s (540 k-points) on 16 vCPUs (AMD EPYC).", "r²SCAN single point (12 atoms, 300 k-points): 14 s on 16 vCPUs (AMD EPYC).", "Together these used 15 vCPU-minutes."]}}